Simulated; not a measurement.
{"formula": "CrMnPt14", "space_group": "P4/mmm", "property": "magnetic ground state among collinear orders", "method": {"name": "r²SCAN", "program": "dft", "known_error": "On metals of V to Ni other than oxides and halides in our tests, it told rightly whether a magnet has a net moment or is an antiferromagnet in 82 of 96, made strong magnets' net moments 14% too large on average, and gave moments to 13 of 22 that have no magnetic order. Its competing phases and elements may have used any of our builds. Put on one zero, their energies agreed within 0.13 meV per atom in nine of ten, but about one magnetic run in fifty ended in another state."}, "notes": ["The moments are spins alone, and a site's is that within a sphere whose radius is about 0.4 of its atom's shortest bond.", "A label such as Pt1 counts that element's sites, in the structure's order.", "The values with spin–orbit coupling rest on a further run, with no atom moved and the spins started along c. All the others leave it out.", "Moments that are too large can reverse the polarisation's sign, as they do in iron.", "r²SCAN puts the magnetic metals Cr, Fe and Co too low in energy beside many of their compounds, so one that has been made can seem unstable, most of all where that element is among its competing phases.", "In our tests r²SCAN made most magnetic metals' net moments too large, a few by over half. A weak moment can be several times too large, and even a large one may not be real."], "caution": "Some of these results are doubtful; see the notes after them.", "values": {"magnetic_order": "ferrimagnetic", "kind_of_order_is_decided_in_this_method": false, "net_moment_μB_per_formula_unit": 2.21, "magnetisation_T": 0.11, "site_moments_μB": {"Cr": -3.05, "Mn": 4.04, "Pt1": -0.2, "Pt2": 0.28, "Pt3": 0.08, "Pt4": 0.14, "Pt5": 0.11}, "spin_polarisation_at_fermi_level_percent": -11, "with_spin_orbit": {"sizes_of_spin_moments_μB": {"Cr": 3.07, "Mn": 4.03, "Pt": {"from": 0.07, "to": 0.22}}, "net_spin_moment_μB_per_formula_unit": 1.93}, "without_it_on_the_same_k_points": {"sizes_of_spin_moments_μB": {"Cr": 3.06, "Mn": 4.05, "Pt": {"from": 0.1, "to": 0.28}}, "net_spin_moment_μB_per_formula_unit": 2.63}, "list_of_orders": [{"order": "the ground state's order (spins opposed in all of the Cr–Mn pairs at 3.91 Å, none of the Cr–Cr pairs at 5.53 Å and none at 7.89 Å)", "energy_meV_per_magnetic_atom": -29}, {"order": "spins opposed in half of the Cr–Mn pairs at 3.91 Å, none of the Cr–Cr pairs at 5.53 Å and none at 7.89 Å", "energy_meV_per_magnetic_atom": -27}, {"order": "spins opposed in half of the Cr–Mn pairs at 3.91 Å, all of the Cr–Cr pairs at 5.53 Å and none at 7.89 Å", "energy_meV_per_magnetic_atom": -24}, {"order": "parallel spins", "energy_meV_per_magnetic_atom": 0}]}, "structure": {"cell": {"a": 5.533, "c": 7.888}, "sites": [["Cr", "1a", 0, 0, 0], ["Mn", "1c", 0.5, 0.5, 0], ["Pt", "1b", 0, 0, 0.5], ["Pt", "1d", 0.5, 0.5, 0.5], ["Pt", "2e", 0, 0.5, 0.5], ["Pt", "2f", 0, 0.5, 0], ["Pt", "8r", 0.2493, 0.2493, 0.2434]], "relaxed_in": "r²SCAN", "starting_structure": "a calculated one from the Alexandria database"}, "ground_state": {"method": "r²SCAN", "program": "dft", "energy_above_hull_meV_per_atom": 12}, "notes_on_the_results": {"notes": ["By their coarse meshes of k-points, the list's energies can be several meV off.", "The polarisation is averaged over about 0.1 eV, and is negative since it favours the minority spin.", "The magnetic order is undecided, since the lowest states are too close to rank with confidence. One of them has a net moment of 2.8 μB per formula unit, and the values are for another. Spins are opposed in all of the Cr–Mn pairs at 3.91 Å and in none of the Cr–Cr pairs at 5.53 Å.", "This is the lowest state found from nine collinear starts. The list's distances and energies, per Cr or Mn atom, are from rougher runs with fewer k-points, on the structure relaxed from parallel spins. With the two compared states relaxed and with the full k-points, this state lies 32 meV per Cr or Mn atom below parallel spins. The list leaves out further states, from −13.0 up."]}}